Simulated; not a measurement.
{"formula": "BaAl3", "space_group": "Pmma", "property": "plasma frequency and Fermi velocity", "method": {"name": "r²SCAN", "program": "The DFT code and BoltzTraP2 26.3.1", "known_error": "In our tests on 28 metals, its plasma frequencies missed the measured ones by 13% in the median and were mostly too high, most of all in the magnets Fe and FeSn, at 1.7 and 2.6 times the measured."}, "notes": ["BoltzTraP2 interpolated the bands from 16920 irreducible k-points. The sums over the Fermi surface are at 300 K, without spin–orbit coupling. The plasma frequency is Drude's, unscreened. All electrons are taken to have one mean free path λ, which isn't calculated. Correlations that make electrons heavier are left out."], "values": {"plasma_frequency_eV": 4.05, "rms_fermi_velocity_1e5_m_per_s": 7.48, "resistivity_times_mean_free_path_1e-16_ohm_m2": 23.7, "lowest_plasma_frequency_eV": 2.43, "highest_plasma_frequency_eV": 4.81, "resistivity_times_mean_free_path_along_best_axis_1e-16_ohm_m2": 17.1, "resistivity_times_mean_free_path_along_worst_axis_1e-16_ohm_m2": 54.8}, "structure": {"cell": {"a": 5.752, "b": 4.385, "c": 8.119}, "sites": [["Ba", "2e", 0.25, 0, 0.3353], ["Al", "2b", 0, 0.5, 0], ["Al", "2e", 0.25, 0, 0.9113], ["Al", "2f", 0.25, 0.5, 0.7116]], "relaxed_in": "r²SCAN", "starting_structure": "a calculated one from the Alexandria database"}, "ground_state": {"method": "r²SCAN", "program": "dft", "energy_above_hull_meV_per_atom": 50, "magnetic_order": "none"}, "notes_on_the_results": {"notes": ["The plasma frequency is 4.81 eV along a, 4.48 along b and 2.43 along c, with a root mean square of 4.05. On their own k-mesh, these sums have 0.29 states per eV and atom at the Fermi level.", "The resistivity times λ is 17.1 × 10⁻¹⁶ Ω m² along a, 20.0 along b and 54.8 along c, with a harmonic mean of 23.7."]}, "run_times": {"this_property": ["r²SCAN single point with band energies (8 atoms, 224 k-points, bands at 75 k-points): 21 s on 4 vCPUs (Intel Xeon).", "r²SCAN single point with band energies, 20 runs (8 atoms, 224 k-points): from 8 s (bands at 192 k-points) to 44 s (bands at 2,820 k-points) on 16 vCPUs (Intel Xeon), summing to 7.8 min.", "BoltzTraP2, band interpolation and Boltzmann transport, 5 runs (8 atoms, 5 bands): from 6 s (75 irreducible k-points) to 80 s (3,048 irreducible k-points) on 4 vCPUs (AMD EPYC), summing to 2.0 min.", "BoltzTraP2, band interpolation and Boltzmann transport, 2 runs (8 atoms, 5 bands): 3.9 min (8,184 irreducible k-points) and 21 min (16,920 irreducible k-points) on 32 vCPUs.", "Together these used 15 vCPU-hours."]}}